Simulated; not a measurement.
{"formula": "Li3CrV4O8", "space_group": "C2/m", "property": "relaxed structure and formation energy", "method": {"name": "r²SCAN+U (U = 1 eV on Cr and 1 eV on V)", "program": "dft", "known_error": "On oxides and halides with a U in our tests, it missed measured formation enthalpies by 0.03 eV per atom and volumes by 1% on average. Its competing phases and elements may have used any of our builds. Put on one zero, their energies agreed within 0.13 meV per atom in nine of ten, but about one magnetic run in fifty ended in another state."}, "notes": ["A learned potential took the relaxation's first steps, and DFT finished it. No distortion of lower symmetry was looked for, except any that an order of spins or orbitals brings, so the crystal may be unstable against one.", "The hull is built from a list of measured and predicted phases of these elements, in the same method. Most of those were relaxed by a learned potential and then loosely by DFT, which in a few left the potential's cell as it was.", "The energies of the metals with a U, and of O₂, F₂ and Cl₂, each have a shift that is fitted to measured formation enthalpies.", "A label such as Li1 counts that element's sites, in the structure's order.", "The formation energy is relative to bcc Li, Cr's fitted energy, V's fitted energy and O₂'s fitted energy.", "Our list of phases has no other structure of this formula, so none was compared.", "The relaxed crystal is itself among the listed phases, one from the Materials Project.", "In our tests on oxides, the gap in r²SCAN with a U missed measured ones by 0.5 eV on average, and was about as often too wide as too narrow.", "r²SCAN+U can choose the wrong magnetic order, or give one to a crystal that really has none."], "caution": "Some of these results are doubtful; see the notes after them.", "values": {"formation_energy_eV_per_atom": -2.379, "energy_above_hull_meV_per_atom": 10, "band_gap_eV": 0.13, "gap_is_direct": false, "least_direct_gap_eV": 0.27, "density_g_per_cm3": 4.59, "volume_Å3_per_atom": 9.14, "magnetic_order": "ferrimagnetic", "kind_of_order_is_decided_in_this_method": true, "net_moment_μB_per_formula_unit": 3.0, "dimensions_of_bonding": 3, "is_polar": false, "nearest_neighbours_Å": {"Cr–O": 2.0, "V–O": 2.04, "Li–O": 2.11}, "neighbours": {"Li1": "6 O (2 at 2.15 and 4 at 2.18 Å) [LiO₆ octahedron]", "Li2": "6 O (2 at 2.11, 2 at 2.13 and 2 at 2.15 Å) [LiO₆ octahedron, angles 86 to 94°]", "Cr": "6 O (2 at 2.00 and 4 at 2.02 Å) [CrO₆ octahedron]", "V1 and V2": "6 O at 2.08 to 2.11 Å [VO₆ octahedron, angles 85 to 95°]", "V3": "6 O (2 at 2.04, 2 at 2.05 and 2 at 2.07 Å) [VO₆ octahedron, angles 86 to 94°]", "O1": "4 V (2 at 2.05 and 2 at 2.08 Å) and 2 Li at 2.15 Å", "O2": "1 Cr at 2.00 Å, 2 V at 2.07 Å and 3 Li (2 at 2.13 and 1 at 2.15 Å)", "O3": "1 Cr at 2.02 Å, 3 V (1 at 2.04, 1 at 2.10 and 1 at 2.11 Å) and 2 Li at 2.11 and 2.18 Å"}, "shortest_distances_of_other_pairs_Å": {"Li–Li": 2.95, "Li–V": 2.95, "Cr–V": 2.95, "V–V": 2.95, "Li–Cr": 2.95}, "lowest_mixture_of_other_formulas": [{"formula": "Li2V5O7", "space_group": "P-1", "share_of_atoms": 0.583, "formation_energy_eV_per_atom": -2.353, "structure_is_from": "our own calculations"}, {"formula": "LiCrO2", "space_group": "R-3m", "share_of_atoms": 0.25, "formation_energy_eV_per_atom": -2.41, "structure_is_from": "the Materials Project"}, {"formula": "LiVO2", "space_group": "R-3m", "share_of_atoms": 0.167, "formation_energy_eV_per_atom": -2.481, "structure_is_from": "the Materials Project"}], "energy_above_that_mixture_meV_per_atom": 10}, "structure": {"cell": {"a": 10.193, "b": 5.965, "c": 5.911, "beta": 125.5}, "sites": [["Li", "2a", 0, 0, 0], ["Li", "4f", 0.25, 0.25, 0.5], ["Cr", "2d", 0, 0.5, 0.5], ["V", "2b", 0, 0.5, 0], ["V", "2c", 0, 0, 0.5], ["V", "4e", 0.25, 0.25, 0], ["O", "4i", 0.25, 0, 0.7617], ["O", "4i", 0.259, 0, 0.2527], ["O", "8j", 0.0043, 0.2594, 0.7439]], "relaxed_in": "r²SCAN+U (U = 1 eV on Cr and 1 eV on V)", "before_relaxation": {"source": "a calculated one from the Materials Project", "space_group": "C2/m", "cell": {"a": 10.455, "b": 6.119, "c": 6.088, "beta": 125.48}, "sites": [["Li", "2a", 0, 0, 0], ["Li", "4f", 0.25, 0.25, 0.5], ["Cr", "2d", 0, 0.5, 0.5], ["V", "2b", 0, 0.5, 0], ["V", "2c", 0, 0, 0.5], ["V", "4e", 0.25, 0.25, 0], ["O", "4i", 0.2499, 0, 0.7725], ["O", "4i", 0.259, 0, 0.2489], ["O", "8j", 0.0083, 0.2628, 0.7457]]}}, "notes_on_the_results": {"notes": ["Through its 6 O, Li1 shares edges with 4 Li and 8 V, and corners with 6 Cr. Through its 6 O, Li2 shares edges with 4 Li, 2 Cr and 6 V, and corners with 6 V. Through its 6 O, Cr shares edges with 4 Li and 8 V, and corners with 6 Li. Through their 6 O, V1 and V2 each share edges with 6 Li, 2 Cr and 4 V, and corners with 6 V (V–O–V 175 to 176°). Through its 6 O, V3 shares edges with 4 Li, 2 Cr and 6 V, and corners with 6 Li.", "In its magnetic order, a distortion strains the crystal by up to 0.9% and shifts atoms by up to 0.01 Å, which is averaged out in the structure that is given.", "Occupations of the d shells' natural orbitals, out of 1 for each spin, with U = 1 eV on Cr and 1 eV on V: Cr, majority 0.99 × 2, 0.98, 0.32, 0.30 and minority 0.25, 0.23, 0.11 × 2, 0.10; V1, majority 0.97, 0.95, 0.78, 0.18, 0.17 and minority 0.16, 0.15, 0.08, 0.07, 0.06; V2, majority 0.99, 0.96, 0.74, 0.19, 0.17 and minority 0.16, 0.15, 0.08, 0.07, 0.06; V3, majority 0.99, 0.98, 0.33, 0.24, 0.21 and minority 0.20 × 2, 0.11, 0.09, 0.08.", "The electrons with a U may settle in several states, and this is the lowest that a search found in this cell.", "The band gap is indirect, from the zone-boundary point k = (1, 0, 0) to the zone-boundary point k = (0, 0, 0.5). Both edges of the gap belong to the majority spin. The least direct gap within one spin lies at the zone-boundary point k = (0, 0, 0.5). Here k is in the reciprocal axes of the conventional cell."]}, "run_times": {"relaxation_and_ground_state": ["The learned potential PET-OMat, first guess at the structure, which DFT may not use (16 atoms): 8 s on 4 vCPUs (AMD EPYC).", "r²SCAN+U single point, 34 runs: from 7 s (16 atoms, 5×5×5 k-mesh, light settings) to 93 s (16 atoms, 576 k-points, spin-polarised) on 4 vCPUs, summing to 24 min.", "r²SCAN+U single point, 4 runs (spin-polarised): from 12 s (16 atoms, 5×5×5 k-mesh, light settings) to 28 s (16 atoms, 576 k-points) on 16 vCPUs, summing to 83 s.", "r²SCAN+U search for the lowest filling of the orbitals, 2 runs (16 atoms, spin-polarised, light settings): 13 s (3×3×3 k-mesh) and 2.0 min (16 k-points) on 4 vCPUs.", "r²SCAN+U relaxation, 2 runs (16 atoms, spin-polarised): 41 s (252 k-points, 6 steps) and 3.3 min (294 k-points, 9 steps) on 4 vCPUs.", "r²SCAN+U relaxation, 3 runs (spin-polarised): from 20 s (16 atoms, 5×5×5 k-mesh, 6 steps) to 47 s (16 atoms, 294 k-points, 14 steps) on 16 vCPUs (AMD EPYC), summing to 1.8 min.", "r²SCAN+U single point with band energies (16 atoms, 7×7×7 k-mesh, bands at 425 k-points, spin-polarised): 28 s on 16 vCPUs (AMD EPYC).", "r²SCAN+U single point with band energies (16 atoms, 7×7×7 k-mesh, bands at 44 k-points, spin-polarised): 50 s on 4 vCPUs (Intel Xeon 6975P-C).", "Together these used 3.0 vCPU-hours."]}}